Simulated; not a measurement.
{"formula": "Ta0.5Hf0.5B2", "space_group": "P6/mmm", "property": "random alloy", "of": {"alloy": "Ta1-xHfxB2", "x": 0.5}, "method": {"name": "r²SCAN on a special quasirandom cell of 60 atoms, at 0 K and without the entropy of mixing", "program": "The DFT code, and icet 4.0 for the arrangement", "known_error": "We have no test on such alloys, and in our tests on eight alloys of two metals, the mixing energy missed the measured or fitted one by 17 meV per atom on average, and by 48 in Cu–Au."}, "notes": ["Neither end member was found to have moments, and the cell was calculated without spin.", "The distances are means over each shared site's 12 nearest atoms.", "The formation energy is relative to hcp Hf, bcc Ta and α-rhombohedral B."], "values": {"mixing_energy_meV_per_atom": -6.2, "interaction_parameter_eV_per_shared_site": -0.074, "formation_energy_eV_per_atom": -0.881, "density_g_per_cm3": 11.78, "volume_Å3_per_atom": 9.46, "volume_above_vegards_law_percent": -0.3, "mean_nearest_neighbour_distances_Å": {"Ta–B": 2.46, "Hf–B": 2.47}}, "structure": {"cell": {"a": 3.112, "c": 3.384}, "sites": [[{"Ta": 0.5, "Hf": 0.5}, "1a", 0, 0, 0], ["B", "2d", "1/3", "2/3", 0.5]], "relaxed_in": "r²SCAN", "starting_structure": "one between the relaxed TaB2 and HfB2, both begun in the structure of TaB2, which is a measured one from the Crystallography Open Database"}, "ground_state": {"method": "r²SCAN", "program": "dft", "energy_above_hull_meV_per_atom": 26}, "notes_on_the_results": {"notes": ["Among measured and predicted phases the hull is of HfB2 (P6/mmm), Ta5B12 (R-3m) and Ta3B4 (Immm), and lies 32 meV per atom below the end members in this structure, from which the mixing energy is taken.", "The mixing energy takes the end members on the cell's own k-points, and would be −6.4 meV per atom with them on their usual meshes. In our tests on small cells of metals, the k-points left errors of up to 4 meV per atom in the mixing energy.", "The structure is the supercell's average, in TaB2's symmetry, and the atoms lie up to 0.03 Å from its sites. A learned potential took the relaxation's first steps, and DFT finished it.", "Another structure of this formula, one from the Materials Project in space group P6/mmm, lies 5 meV per atom below the crystal. That structure has a formation energy of −0.886 eV per atom and 9.5 Å³ per atom, and is listed with 6 atoms in its primitive cell. On its own mesh of k-points, that structure's gap is zero in r²SCAN."]}, "run_times": {"this_property": ["r²SCAN single point, 5 runs (3 atoms): from 3 s (448 k-points, spin-polarised) to 25 s (3,600 k-points) on 4 vCPUs, summing to 38 s.", "r²SCAN relaxation (3 atoms, 1,584 k-points, 5 steps): 4 s on 4 vCPUs (Intel Xeon 6975P-C).", "r²SCAN relaxation (3 atoms, 8,820 k-points, 6 steps): 3 s on one H100 GPU.", "r²SCAN single point with band energies (3 atoms, 2,028 k-points, bands at 540 k-points): 5 s on 4 vCPUs (Intel Xeon 6975P-C).", "r²SCAN single point with density of states (3 atoms, 6,137 k-points): 4 s on 4 vCPUs (AMD EPYC 9R05).", "r²SCAN+SOC single point with density of states (3 atoms, 6,137 k-points): 3 s on one H100 GPU.", "The learned potential PET-MAD, first guess at the structure, which DFT may not use (3 atoms): 14 s on 4 vCPUs (AMD EPYC).", "r²SCAN single point, 5 runs (3 atoms): from 4 s (1,210 k-points, light settings) to 36 s (3,600 k-points) on 4 vCPUs (AMD EPYC), summing to 56 s.", "r²SCAN single point (60 atoms, 180 k-points): 2.1 min on 16 vCPUs (AMD EPYC).", "r²SCAN relaxation, 2 runs (3 atoms): 7 s (1,584 k-points, 6 steps) and 15 s (8,379 k-points, 5 steps) on 4 vCPUs (AMD EPYC).", "r²SCAN relaxation (60 atoms, 80 k-points, 5 steps): 1.9 min on 16 vCPUs (AMD EPYC).", "r²SCAN single point with band energies (3 atoms, 1,617 k-points, bands at 500 k-points): 7 s on 4 vCPUs (AMD EPYC).", "The learned potential PET-MAD, relaxations of the shaken end members, with the choice of their supercell (60 atoms): 38 s on 4 vCPUs (AMD EPYC).", "icet and the learned potential PET-MAD, search for a special quasirandom structure, and its relaxation to start DFT from (60 atoms): 38 s on 4 vCPUs (AMD EPYC).", "Together these used 80 vCPU-minutes and 6 s of an H100.", "Of these, the runs added for a random alloy's supercell (methods run: r²SCAN, a learned potential) used 80 vCPU-minutes and 3 s of an H100.", "A calculation may also rest on runs that weren't added for it.", "Its runs, timed or not, include those on its pure end members."]}}